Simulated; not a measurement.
{"formula": "MgInGaF6", "space_group": "P312", "property": "spin–orbit splittings at the band edges", "method": {"name": "r²SCAN with spin–orbit coupling", "program": "dft", "known_error": "In our tests on 11 semiconductors with no atom heavier than tellurium, r²SCAN's split-off energies were typically 5% under the measured ones (in Carrier and Wei, arXiv:cond-mat/0403409), while its gaps are usually too narrow, and its spin splittings have had only one test against measurement (Sakano et al., arXiv:1205.3005)."}, "notes": ["The bands, and so the gap, were made self-consistent with spin–orbit coupling, with no atom moved.", "Coordinates of k are in the reciprocal axes of the conventional cell.", "The remaining notes are on the crystal's structure and ground state.", "The gap of a halide in r²SCAN is typically 25 to 35% too narrow, by our tests."], "structure": {"cell": {"a": 5.213, "c": 5.99}, "sites": [["Mg", "1a", 0, 0, 0], ["In", "1d", "1/3", "2/3", 0.5], ["Ga", "1e", "2/3", "1/3", 0], ["F", "6l", 0.3464, 0.0515, 0.823]], "relaxed_in": "r²SCAN", "starting_structure": "a calculated one from the Alexandria database"}, "values": {"r²SCAN_gap_without_the_coupling_eV": 4.14, "r²SCAN_gap_with_the_coupling_eV": 4.13, "valence_top_at": "near k = (0.33, 0.33, 0.21)", "conduction_bottom_at": "M", "valence_spin_splitting_meV": 0, "conduction_spin_splitting_meV": 0, "conduction_spin_splitting_coefficient_α_eV_Å": "under 0.05"}, "ground_state": {"method": "r²SCAN", "program": "dft", "energy_above_hull_meV_per_atom": 34, "magnetic_order": "none"}, "notes_on_the_results": {"notes": ["Without the coupling, neither edge is a threefold level that lies clear of the other bands, so no split-off energy is given.", "Spins at the valence edge: the band's two branches lie within 1 meV of each other. The edge is a valley away from the k-points at which time reversal makes them meet, so it has no linear coefficient.", "Spins at the conduction edge: the band's two branches lie within 1 meV of each other. Near M they have no splitting that is linear in k, or one with a coefficient under 0.05 eV Å. The fit gives about 0.047, which is too small to be resolved here."]}, "run_times": {"this_property": ["r²SCAN+SOC single point with band energies (9 atoms, 81 k-points, with a search for the band edges over many further k-points): 15 s on 16 vCPUs (AMD EPYC)."]}}